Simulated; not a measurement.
{"formula": "Ta4Mn3Fe", "space_group": "Pmmm", "property": "plasma frequency and Fermi velocity", "method": {"name": "r²SCAN", "program": "The DFT code and BoltzTraP2 26.3.1", "known_error": "In our tests on 28 metals, its plasma frequencies missed the measured ones by 13% in the median and were mostly too high, most of all in the magnets Fe and FeSn, at 1.7 and 2.6 times the measured."}, "notes": ["BoltzTraP2 interpolated the bands from 306 irreducible k-points. The sums over the Fermi surface are at 300 K, without spin–orbit coupling. The plasma frequency is Drude's, unscreened. All electrons are taken to have one mean free path λ, which isn't calculated. Correlations that make electrons heavier are left out.", "These are the figures of the magnetic order that is given, and can change much with that order.", "The remaining notes are on the crystal's structure and ground state.", "r²SCAN puts the magnetic metals Cr, Fe and Co too low in energy beside many of their compounds, so one that has been made can seem unstable, most of all where that element is among its competing phases.", "r²SCAN can give a metal moments that are too large, or that the real one lacks, and can choose the wrong order."], "caution": "The crystal's structure or ground state is in some doubt; see the notes after the results.", "structure": {"cell": {"a": 3.052, "b": 4.309, "c": 8.606}, "sites": [["Ta", "1a", 0, 0, 0], ["Ta", "1c", 0, 0, 0.5], ["Ta", "2r", 0, 0.5, 0.2488], ["Mn", "1f", 0.5, 0.5, 0], ["Mn", "2s", 0.5, 0, 0.2506], ["Fe", "1h", 0.5, 0.5, 0.5]], "relaxed_in": "r²SCAN", "starting_structure": "a calculated one from the Alexandria database"}, "values": {"plasma_frequency_eV": 4.07, "rms_fermi_velocity_1e5_m_per_s": 4.39, "resistivity_times_mean_free_path_1e-16_ohm_m2": 15.2, "lowest_plasma_frequency_eV": 3.77, "highest_plasma_frequency_eV": 4.32, "resistivity_times_mean_free_path_along_best_axis_1e-16_ohm_m2": 11.9, "resistivity_times_mean_free_path_along_worst_axis_1e-16_ohm_m2": 20.5, "spin_polarisation_of_current_percent": -11}, "ground_state": {"method": "r²SCAN", "program": "dft", "energy_above_hull_meV_per_atom": 27, "magnetic_order": "ferromagnetic", "kind_of_order_is_decided_in_this_method": false}, "notes_on_the_results": {"notes": ["The plasma frequency is 4.32 eV along a, 4.12 along b and 3.77 along c, with a root mean square of 4.07.", "The resistivity times λ is 11.9 × 10⁻¹⁶ Ω m² along a, 15.5 along b and 20.5 along c, with a harmonic mean of 15.2.", "The mean plasma frequency is 2.71 eV for the majority spin and 3.04 eV for the minority spin, which add in squares. In these sums the two spins have 0.36 and 0.10 states per eV and atom, with root-mean-square velocities of 3.32 and 6.91 × 10⁵ m/s. With one relaxation time, the current's spin polarisation is 11%, in favour of the minority spin.", "The remaining notes are on the crystal's structure and ground state.", "The magnetic order is undecided, since the lowest states are too close to rank with confidence."]}, "run_times": {"this_property": ["r²SCAN single point with band energies, 3 runs (8 atoms, 704 k-points, spin-polarised): from 18 s (bands at 120 k-points) to 25 s (bands at 320 k-points) on 16 vCPUs (AMD EPYC), summing to 61 s.", "BoltzTraP2, band interpolation and Boltzmann transport, 2 runs (8 atoms, 15 bands): 10 s (120 irreducible k-points) and 12 s (306 irreducible k-points) on 4 vCPUs (AMD EPYC).", "Together these used 18 vCPU-minutes."]}}